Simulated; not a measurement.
{"formula": "PbC2O4", "space_group": "P-1", "property": "band gap under pressure", "method": {"name": "r²SCAN+rVV10, from cells of slightly less and more volume with the shape and atoms relaxed, at 0 K", "program": "dft", "known_error": "In our tests of r²SCAN on nine mostly stiff crystals without moments, the gap's dE/d ln V was on average 1.0 eV from the measured one and its dE/dP 7 meV per GPa, though a soft crystal's error per GPa can be many times that."}, "notes": ["The slopes leave out spin–orbit coupling, which can change them.", "The remaining notes are on the crystal's structure and ground state.", "The gap in r²SCAN+rVV10 is typically 20 to 30% too narrow, by our tests."], "values": {"gap_slope_with_pressure_meV_per_GPa": -92.6, "gap_slope_with_log_volume_eV": 2.49, "least_direct_gap_slope_with_log_volume_eV": 2.52, "hydrostatic_bulk_modulus_GPa": 26.9}, "structure": {"cell": {"a": 5.426, "b": 5.559, "c": 6.874, "alpha": 70.61, "beta": 88.91, "gamma": 67.35}, "sites": [["Pb", "2i", 0.2301, 0.0882, 0.2426], ["C", "2i", 0.148, 0.4511, 0.5476], ["C", "2i", 0.375, 0.6238, 0.0041], ["O", "2i", 0.1975, 0.5886, 0.6403], ["O", "2i", 0.1831, 0.575, 0.0881], ["O", "2i", 0.3188, 0.2361, 0.5219], ["O", "2i", 0.3746, 0.8621, 0.925]], "relaxed_in": "r²SCAN+rVV10", "starting_structure": "a calculated one from the Materials Project"}, "ground_state": {"method": "r²SCAN+rVV10", "program": "dft", "energy_above_hull_meV_per_atom": 70, "band_gap_eV": 3.11, "band_gap_with_spin_orbit_eV": 3.06, "magnetic_order": "none"}, "notes_on_the_results": {"notes": ["With 2% less and more volume (steps of 0.02 in ln V), and the shape and atoms relaxed, the pressure changes by +0.54 and −0.53 GPa, which is a bulk modulus of 26.9 GPa. Each 1% of volume changes a by 0.84%, b by −0.12% and c by 0.54%, and the angles too.", "The r²SCAN+rVV10 gap changes by −50 meV when squeezed and by +50 meV when stretched, so dE/d ln V is 2.49 eV and dE/dP is −92.6 meV per GPa.", "The least direct gap changes by −50 meV when squeezed and by +51 meV when stretched, so its dE/d ln V is 2.52 eV and its dE/dP is −93.8 meV per GPa."]}, "run_times": {"this_property": ["r²SCAN+rVV10 relaxation in a fixed cell, 11 runs (14 atoms, 245 k-points): from 13 s (1 step) to 40 s (5 steps) on 16 vCPUs, summing to 5.6 min.", "r²SCAN+rVV10 single point with band energies, 3 runs (14 atoms, bands at 111 k-points): from 6 s (60 k-points) to 9 s (48 k-points) on 16 vCPUs (AMD EPYC), summing to 24 s.", "Together these used 96 vCPU-minutes."]}}